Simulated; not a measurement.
{"formula": "Ca5Al2P6", "space_group": "Pbam", "property": "point defect", "of": {"defect": "O on P's site", "site": ["P", "4h", 0.1594, 0.1008, 0.5]}, "method": {"name": "HSE06 supercell at one k-point, with the atoms held where r²SCAN left them after a search in PBEsol, and corrected for its size", "program": "VASP 6.6.1, with our DFT code for the band gap and the permittivities, and pydefect 0.10.1 for the correction"}, "notes": ["Charges from +1 to −1 were calculated, in a supercell of 78 atoms whose images lie 11.1 Å apart. There, at one mean-value k-point, away from Γ, VASP relaxed twelve defect structures with PBEsol, and then, with r²SCAN, the best at each charge that the defect held. A relaxation stops, often at its first step in the second functional, once it is predicted to gain under 4 meV more in the first or 8 meV in the second, and that gain is counted. One that runs out of steps may have up to 50 meV left. The size correction (after Kumagai and Oba) uses a static permittivity of 14.8 to 16.6 by axis. Of three sites it is on the one that is lowest at a charge of +1, by 0.18 and 1.27 eV in PBEsol. Its other charges were started only there, and on another site its levels may differ.", "Only the nearest neighbours are listed, so longer bonds may be left out."], "caution": "Some of these results are doubtful; see the notes after them.", "structure": {"cell": {"a": 11.111, "b": 12.765, "c": 4.026}, "sites": [["Ca", "2a", 0, 0, 0], ["Ca", "4g", 0.0891, 0.2536, 0], ["Ca", "4g", 0.1782, 0.5101, 0], ["Al", "4h", 0.1707, 0.7115, 0.5], ["P", "4g", 0.1592, 0.8134, 0], ["P", "4h", 0.0139, 0.4121, 0.5], ["P", "4h", 0.1594, 0.1008, 0.5]], "relaxed_in": "r²SCAN", "starting_structure": "a calculated one from the Alexandria database"}, "values": {"host_band_gap_eV": 1.19, "stable_charges": null, "transition_levels": [{"charges": "+1/-1", "above_valence_band_eV": null, "below_conduction_band_eV": null}]}, "ground_state": {"method": "r²SCAN", "program": "our DFT code", "energy_above_hull_meV_per_atom": 12, "magnetic_order": "none"}, "notes_on_the_results": {"notes": ["VASP then ran HSE06 on four of the defect's structures and on the perfect cell, with the atoms held. Those are the states that were stable in r²SCAN or might become so, and the hybrid hasn't tested any other charge. The valence-band top is the perfect cell's highest level, moved by r²SCAN's step from its k-point to the true top, and the gap of 1.2 eV is HSE06's by our DFT code.", "As the Fermi level rises through the gap, the defect's charge seems to go from +1 to −1. (+1/−1) isn't settled: at a charge of 0, the study in r²SCAN, with self-interaction taken out, traps its electron, and the hybrid binds it less than that study does, and by under 0.6 eV if at all, on a structure from that study. Whatever that state's energy, the charges +1 and −1 cross 0.86 eV above the valence-band top and 0.33 eV below the conduction-band bottom, so the donor level is at least that deep. The charge of −1 may not be stable at all, since the state at a charge of 0 may lie lower.", "Counting from the valence-band top, the study from r²SCAN's energies, in the same gap, has (+1/0) at 0.80 eV; (0/−1) at 0.88 eV. That study's energy at a charge of 0 isn't plain r²SCAN's, whose self-interaction tends to spread a carrier. The trapped electron's energy is taken from its orbital, as calculated in the same structure without that carrier. Not all of that study's levels are settled.", "At a charge of +1, it has 1 Al at 1.78 Å, where P had 1 Al at 2.36 Å, and lies 0.7 Å off the site. At a charge of −1, it has 1 Al at 1.77 Å, where P had 1 Al at 2.36 Å, and lies 0.8 Å off the site.", "With self-interaction taken out, the study in r²SCAN traps an electron 0.39 eV from the conduction-band bottom, at a charge of 0. Methods can differ by half an eV or more on such a carrier, even on one structure.", "These further numbers aren't settled. A state at a charge of 0 isn't counted, since a carrier is bound less than in r²SCAN with its self-interaction taken out. If it is counted, then by HSE06's own states, at +1, 0 and −1, the metastable (+1/0) lies 0.23 eV below the conduction-band bottom.", "The remaining notes are on the crystal's structure and ground state.", "At its size, the gap in r²SCAN is typically 20 to 40% too narrow, by our tests, and can be under half the real one."], "on_the_method": {"known_error": "Twenty donors' levels were 0.13 eV from measured ones on average, but the eight deeper than 0.1 eV were 0.3 off and the worst 1.2."}}, "run_times": {"this_property": ["Our DFT code, r²SCAN single point (26 atoms, 20 k-points): 8 s on 4 vCPUs (AMD EPYC).", "Our DFT code, HSE06 single point with band energies (26 atoms, 32 k-points, bands at 2 k-points): 3.2 min on 32 vCPUs (AMD EPYC).", "Our DFT code, r²SCAN single point with band energies (26 atoms, 63 k-points, bands at 4 k-points): 7 s on 16 vCPUs (AMD EPYC).", "Our DFT code, r²SCAN DFPT Γ-point phonons, permittivity and Born charges with their ground state (26 atoms, 48 k-points, 144-point k-mesh for the density and further k-points of its own for the field's response): 5.3 min on 16 vCPUs (AMD EPYC).", "pydefect, finite-size charge corrections, 21 runs: 2 to 3 s each on 4 vCPUs, summing to 50 s.", "Its runs, timed or not, include those on the perfect crystal, and the semilocal search for the defect's structures."]}}